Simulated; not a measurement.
{"material": "HfSe₃ on PtTe₂", "family": "stacked monolayers of unlike semiconductors", "design": {"first": "PtTe2", "second": "HfSe3"}, "what": "The band offsets of one monolayer on another. The barrier for an electron is the second sheet's conduction edge less the first's, and for a hole the first's valence edge less the second's. Where a sheet's two faces are of different elements, the one named last faces the other sheet. A polar sheet's free structure may be given either way up. No sheet's stability was tested. Structures are Cartesian, in Å.", "method": "Each free sheet is relaxed in r²SCAN+rVV10 within its structure type, after a rough relaxation in PBEsol. Its band edges against the vacuum are HSE06's, with r²SCAN's shift by spin–orbit coupling. A slightly strained common cell, relaxed in r²SCAN+rVV10, adds the dipole that joining makes. It stands for a twisted or incommensurate stack, on which the spacing and binding depend. The sheets' mixing of states and screening of each other are left out, as are excitons, and an alloy is one ordered cell. All is in VASP, without spin polarisation.", "check_against_measurements": {"summary": "No barrier for electrons was scored against a measurement in this family. Five between dichalcogenides of Mo, W or Pt were missed by 0.07 eV on average (Baranowski 2017, Li 2021, Catanzaro 2023, Zhao 2024, Zhang 2025). The one that was found for another sheet, from MoS₂ into BN, is converted from two measurements for holes that disagree (Xing 2020, Huberich 2026), and the calculation is 1.3 eV under their mean. The barrier for holes failed its check, mostly through doubtful measurements that it missed by up to 2.8 eV, as from WSe₂ into SnS₂ (Zribi 2019). It was 0.4 to 0.5 eV too small into BN from three dichalcogenides (Ulstrup 2019, Sushko 2020, Magorrian 2022), and 0.4 too large from MoSe₂ into PbI₂ (Xiao 2020). From WS₂ into GaS it is 0.97 eV, against 0.58 for stoichiometric GaS and 0.92 for a sulphur-poor film (Lu 2021). The least change below is a guess from those misses. No binding energy was checked.", "properties": {"barrier for electrons": {"bar": "unchecked", "least_change_taken_as_resolved": "0.6 eV"}}, "failed": {"barrier for holes": "an error in a change of 1.12 eV, against a bar of 0.35 and 1.07 for predicting no change, mostly through three doubtful measurements among nine"}}, "caution": "Some of these results are doubtful; see the notes after them.", "first": {"name": "PtTe2", "formula": "PtTe2", "structure_type": "octahedra, like CdI₂", "edges_against_the_facing_vacuum_eV": {"r2SCAN": {"valence": -4.886, "conduction": -4.085}, "HSE06": {"valence": -4.987, "conduction": -3.945}, "HSE06_with_spin_orbit_shift": {"valence": -4.587, "conduction": -3.94}}, "edges_in_this_cell's_zone": ["Γ", "0.79 Å⁻¹ from Γ"], "gap_eV": 0.646, "least_direct_gap_eV": 1.376, "vacuum_rise_from_far_to_facing_side_eV": 0.0, "before_relaxing": {"symbols": ["Te", "Pt", "Te"], "cell": [[3.9182, 0.0, 0.0], [-1.9591, 3.393261, 0.0], [0.0, 0.0, 17.092035]], "positions": [[0.0, 2.262174, 7.0], [0.0, 0.0, 8.546017], [1.9591, 1.131087, 10.092035]]}, "relaxed": {"symbols": ["Te", "Pt", "Te"], "cell": [[3.96068, 0.0, 0.0], [-1.98034, 3.43005, 0.0], [0.0, 0.0, 16.809308]], "positions": [[-0.0, 2.2867, 7.0], [-0.0, 0.0, 8.404654], [1.98034, 1.14335, 9.809308]]}}, "second": {"name": "HfSe3", "formula": "HfSe3", "structure_type": "chains of trigonal prisms, like ZrSe₃", "edges_against_the_facing_vacuum_eV": {"r2SCAN": {"valence": -5.581, "conduction": -4.835}, "HSE06": {"valence": -5.812, "conduction": -4.623}, "HSE06_with_spin_orbit_shift": {"valence": -5.667, "conduction": -4.614}}, "edges_in_this_cell's_zone": ["Γ", "0.60 Å⁻¹ from Γ"], "gap_eV": 1.053, "least_direct_gap_eV": 1.245, "vacuum_rise_from_far_to_facing_side_eV": 0.0, "before_relaxing": {"symbols": ["Se", "Hf", "Se", "Se", "Hf", "Se", "Se", "Se"], "cell": [[3.7495, 0.0, 0.0], [0.0, 5.448172, 0.0], [0.0, 0.0, 20.192354]], "positions": [[2.812125, 4.730988, 7.0], [0.937375, 3.537263, 8.615598], [2.812125, 2.343537, 7.0], [2.812125, 3.537263, 10.597301], [2.812125, 0.813177, 11.576756], [0.937375, 0.813177, 9.595053], [0.937375, 5.067623, 13.192354], [0.937375, 2.006902, 13.192354]]}, "relaxed": {"symbols": ["Se", "Hf", "Se", "Se", "Hf", "Se", "Se", "Se"], "cell": [[3.722391, 0.0, 0.0], [0.0, 5.417273, 0.0], [0.0, 0.0, 20.156427]], "positions": [[2.791793, 4.696473, 7.0], [0.930598, 3.517202, 8.612925], [2.791793, 2.337931, 7.0], [2.791793, 3.517202, 10.576239], [2.791793, 0.808565, 11.543501], [0.930598, 0.808565, 9.580187], [0.930598, 5.046568, 13.156427], [0.930598, 1.987836, 13.156427]]}}, "alignment": "type II or III, which this method doesn't settle. In the free sheets the conduction edge of HfSe₃ is 0.03 eV below the valence edge of PtTe₂, and with the dipole it is 0.14 eV above", "barriers_from_first_into_second_eV": {"electron": -0.511, "hole": 0.918}, "stack": {"principal_strains": [[0.0224, -0.0259], [0.0281, -0.021]], "spacing_A": 3.605, "rigid_binding_meV_per_A2": 16.35, "rise_of_second_sheet_by_the_dipole_eV": 0.163, "before_relaxing": {"symbols": ["Te", "Pt", "Te", "Te", "Pt", "Te", "Te", "Pt", "Te", "Te", "Pt", "Te", "Te", "Pt", "Te", "Te", "Pt", "Te", "Te", "Pt", "Te", "Te", "Pt", "Te", "Te", "Pt", "Te", "Te", "Pt", "Te", "Te", "Pt", "Te", "Te", "Pt", "Te", "Se", "Hf", "Se", "Se", "Hf", "Se", "Se", "Se", "Se", "Hf", "Se", "Se", "Hf", "Se", "Se", "Se", "Se", "Hf", "Se", "Se", "Hf", "Se", "Se", "Se", "Se", "Hf", "Se", "Se", "Hf", "Se", "Se", "Se", "Se", "Hf", "Se", "Se", "Hf", "Se", "Se", "Se", "Se", "Hf", "Se", "Se", "Hf", "Se", "Se", "Se", "Se", "Hf", "Se", "Se", "Hf", "Se", "Se", "Se", "Se", "Hf", "Se", "Se", "Hf", "Se", "Se", "Se"], "cell": [[11.671042, 0.0, 0.0], [-4.390599, 13.91178, 0.0], [0.0, 0.0, 26.394735]], "positions": [[5.543708, 8.115205, 7.0], [5.460332, 10.433835, 8.404654], [3.556846, 9.27452, 9.809308], [7.613944, 4.63726, 7.0], [7.530569, 6.95589, 8.404654], [5.627083, 5.796575, 9.809308], [9.684181, 1.159315, 7.0], [9.600806, 3.477945, 8.404654], [7.69732, 2.31863, 9.809308], [1.65336, 8.115205, 7.0], [1.569985, 10.433835, 8.404654], [-0.333501, 9.27452, 9.809308], [3.723597, 4.63726, 7.0], [3.640222, 6.95589, 8.404654], [1.736735, 5.796575, 9.809308], [5.793834, 1.159315, 7.0], [5.710458, 3.477945, 8.404654], [3.806972, 2.31863, 9.809308], [3.473471, 11.59315, 7.0], [7.780695, 0.0, 8.404654], [1.48661, 12.752465, 9.809308], [-2.236987, 8.115205, 7.0], [-2.320363, 10.433835, 8.404654], [7.447194, 9.27452, 9.809308], [-0.166751, 4.63726, 7.0], [-0.250126, 6.95589, 8.404654], [9.51743, 5.796575, 9.809308], [1.903486, 1.159315, 7.0], [1.820111, 3.477945, 8.404654], [-0.083375, 2.31863, 9.809308], [-0.416876, 11.59315, 7.0], [3.890347, 0.0, 8.404654], [-2.403738, 12.752465, 9.809308], [7.363818, 11.59315, 7.0], [0.0, 0.0, 8.404654], [5.376957, 12.752465, 9.809308], [2.423558, 9.502969, 19.394735], [0.723887, 10.863389, 17.78181], [0.121866, 8.745865, 19.394735], [1.272712, 9.124417, 15.818496], [-1.370637, 8.25493, 14.851234], [-1.919461, 9.993902, 16.814548], [2.21639, 11.354323, 13.238308], [-0.768615, 10.372454, 13.238308], [7.710254, 11.241941, 19.394735], [6.010584, 12.602361, 17.78181], [5.408562, 10.484837, 19.394735], [6.559408, 10.863389, 15.818496], [3.91606, 9.993903, 14.851234], [3.367235, 11.732875, 16.814548], [7.503086, 13.093296, 13.238308], [4.518081, 12.111427, 13.238308], [3.521208, 6.025024, 19.394735], [1.821537, 7.385444, 17.78181], [1.219516, 5.26792, 19.394735], [2.370362, 5.646472, 15.818496], [-0.272987, 4.776985, 14.851234], [-0.821812, 6.515957, 16.814548], [3.31404, 7.876378, 13.238308], [0.329035, 6.894509, 13.238308], [8.807904, 7.763996, 19.394735], [7.108233, 9.124416, 17.78181], [6.506212, 7.006892, 19.394735], [7.657058, 7.385444, 15.818496], [5.013709, 6.515958, 14.851234], [4.464885, 8.25493, 16.814548], [8.600736, 9.615351, 13.238308], [5.615731, 8.633482, 13.238308], [4.618858, 2.547079, 19.394735], [2.919187, 3.907499, 17.78181], [2.317166, 1.789974, 19.394735], [3.468012, 2.168526, 15.818496], [0.824663, 1.29904, 14.851234], [0.275838, 3.038012, 16.814548], [4.411689, 4.398433, 13.238308], [1.426684, 3.416564, 13.238308], [9.905554, 4.286051, 19.394735], [8.205883, 5.646471, 17.78181], [7.603862, 3.528947, 19.394735], [8.754708, 3.907499, 15.818496], [6.111359, 3.038013, 14.851234], [5.562535, 4.776985, 16.814548], [9.698386, 6.137405, 13.238308], [6.713381, 5.155537, 13.238308], [1.325908, 12.980914, 19.394735], [4.016837, 0.429553, 17.78181], [-0.975784, 12.22381, 19.394735], [0.175062, 12.602362, 15.818496], [-2.468286, 11.732875, 14.851234], [-3.017111, 13.471847, 16.814548], [5.509339, 0.920488, 13.238308], [-1.866265, 13.850399, 13.238308], [11.003204, 0.808106, 19.394735], [9.303533, 2.168526, 17.78181], [4.310912, 13.962782, 19.394735], [9.852358, 0.429554, 15.818496], [2.81841, 13.471848, 14.851234], [6.660184, 1.29904, 16.814548], [10.796035, 2.65946, 13.238308], [7.81103, 1.677592, 13.238308]]}, "relaxed": {"symbols": ["Te", "Pt", "Te", "Te", "Pt", "Te", "Te", "Pt", "Te", "Te", "Pt", "Te", "Te", "Pt", "Te", "Te", "Pt", "Te", "Te", "Pt", "Te", "Te", "Pt", "Te", "Te", "Pt", "Te", "Te", "Pt", "Te", "Te", "Pt", "Te", "Te", "Pt", "Te", "Se", "Hf", "Se", "Se", "Hf", "Se", "Se", "Se", "Se", "Hf", "Se", "Se", "Hf", "Se", "Se", "Se", "Se", "Hf", "Se", "Se", "Hf", "Se", "Se", "Se", "Se", "Hf", "Se", "Se", "Hf", "Se", "Se", "Se", "Se", "Hf", "Se", "Se", "Hf", "Se", "Se", "Se", "Se", "Hf", "Se", "Se", "Hf", "Se", "Se", "Se", "Se", "Hf", "Se", "Se", "Hf", "Se", "Se", "Se", "Se", "Hf", "Se", "Se", "Hf", "Se", "Se", "Se"], "cell": [[11.671042, 0.0, 0.0], [-4.390599, 13.91178, 0.0], [0.0, 0.0, 26.589002]], "positions": [[5.5671, 8.141678, 7.005725], [5.45933, 10.436701, 8.410767], [3.529546, 9.260215, 9.829735], [7.637673, 4.658296, 7.004838], [7.528311, 6.954314, 8.410789], [5.594308, 5.780849, 9.823257], [9.711601, 1.177448, 7.00112], [9.604656, 3.473944, 8.405096], [7.669582, 2.301167, 9.81478], [1.679565, 8.145522, 7.006928], [1.568608, 10.4362, 8.421514], [-0.359434, 9.237058, 9.825581], [3.748496, 4.669656, 7.007667], [3.638081, 6.961741, 8.418732], [1.712991, 5.768988, 9.834476], [5.815236, 1.186208, 7.010644], [5.705896, 3.480792, 8.418936], [3.776385, 2.293471, 9.839607], [3.494287, 11.620126, 7.007083], [7.778668, 0.001787, 8.415895], [1.456805, 12.73048, 9.835456], [-2.206265, 8.13384, 7.002248], [-2.31829, 10.427224, 8.412236], [7.416897, 9.248976, 9.817194], [-0.132774, 4.658475, 7.0], [-0.245814, 6.951752, 8.412437], [9.492561, 5.763355, 9.810141], [1.938343, 1.186651, 7.001947], [1.824686, 3.478608, 8.416341], [-0.103436, 2.285151, 9.812129], [-0.388583, 11.619743, 7.008187], [3.889734, 0.000242, 8.422557], [-2.431123, 12.715749, 9.821004], [7.395554, 11.612174, 7.001098], [0.006242, -0.004069, 8.403558], [5.356603, 12.734964, 9.816304], [2.398606, 9.485555, 19.588474], [0.724432, 10.864169, 17.958416], [0.147105, 8.763731, 19.586352], [1.272388, 9.124405, 15.982177], [-1.362142, 8.263427, 15.060474], [-1.921237, 9.997743, 17.034223], [2.238246, 11.355863, 13.417705], [-0.787293, 10.375567, 13.437127], [7.684733, 11.224794, 19.58894], [6.011522, 12.60261, 17.957794], [5.433338, 10.502303, 19.586522], [6.558267, 10.863302, 15.980356], [3.913624, 9.985871, 15.053888], [3.365992, 11.730564, 17.032242], [7.528426, 13.113165, 13.41011], [4.495416, 12.089596, 13.44329], [3.49639, 6.007599, 19.588616], [1.821619, 7.385101, 17.958251], [1.244894, 5.285622, 19.586746], [2.370494, 5.646698, 15.980391], [-0.264009, 4.78488, 15.056464], [-0.81922, 6.518554, 17.035437], [3.331361, 7.880168, 13.42965], [0.299383, 6.884072, 13.405823], [8.782332, 7.746875, 19.588666], [7.108494, 9.125246, 17.957865], [6.530813, 7.024419, 19.58668], [7.655376, 7.386904, 15.982262], [5.017553, 6.511274, 15.050361], [4.466347, 8.253262, 17.029863], [8.629561, 9.630943, 13.430271], [5.588662, 8.613182, 13.408375], [4.593704, 2.529892, 19.589002], [2.919528, 3.908053, 17.957547], [2.342124, 1.807907, 19.58642], [3.467056, 2.169558, 15.980069], [0.822168, 1.304558, 15.052131], [0.27754, 3.040186, 17.032581], [4.435488, 4.416842, 13.414416], [1.399108, 3.397727, 13.405915], [9.8802, 4.268753, 19.588465], [8.20582, 5.647412, 17.958318], [7.628458, 3.546402, 19.586375], [8.753156, 3.908264, 15.984639], [6.106939, 3.031951, 15.053782], [5.561572, 4.77702, 17.030173], [9.707876, 6.159328, 13.47155], [6.700564, 5.129868, 13.428137], [1.300648, 12.963532, 19.588901], [4.017647, 0.431247, 17.958011], [-0.950914, 12.241813, 19.585844], [0.173511, 12.603404, 15.981964], [-2.471838, 11.739127, 15.056237], [-3.019591, 13.475449, 17.031434], [5.537923, 0.937614, 13.400836], [-1.883739, 13.843222, 13.435068], [10.977897, 0.790764, 19.588789], [9.30422, 2.168953, 17.958164], [8.726261, 0.068465, 19.586177], [9.851631, 0.42885, 15.982913], [2.807487, 13.462517, 15.057209], [6.656118, 1.29804, 17.03242], [10.805015, 2.685581, 13.447409], [7.803342, 1.649982, 13.462691]]}}, "notes_on_the_results": {"warnings": ["Whatever its alignment is said to be, the junction has next to no gap, by HSE06's or r²SCAN's edges or at the k-points of the strained stack. Electrons can then cross between the sheets, which the stack's coarse k-mesh counts badly, so the dipole, the barriers and the type of alignment are unreliable."]}, "run_times": ["r²SCAN+rVV10 relaxation of a free sheet in VASP, on 8×8 k-points (3 atoms): 242 s on 16 vCPUs (AMD EPYC).", "r²SCAN and HSE06 bands of a free sheet in VASP, on 12×12 k-points (3 atoms): 158 s on 16 vCPUs (Intel Xeon).", "r²SCAN bands of a free sheet with spin–orbit coupling in VASP, on 24×24 k-points (3 atoms): 163 s on 16 vCPUs (Intel Xeon).", "r²SCAN+rVV10 relaxation of a free sheet in VASP, on 9×6 k-points (8 atoms): 1,278 s on 16 vCPUs (Intel Xeon).", "r²SCAN and HSE06 bands of a free sheet in VASP, on 12×10 k-points (8 atoms): 581 s on 60 vCPUs (AMD EPYC).", "r²SCAN bands of a free sheet with spin–orbit coupling in VASP, on 12×10 k-points (8 atoms): 486 s on 60 vCPUs (Intel Xeon).", "r²SCAN+rVV10 search for the stack's spacing in VASP, on 2×2 k-points (100 atoms): 1,165 s on 60 vCPUs (Intel Xeon).", "r²SCAN+rVV10 relaxation of the stack in VASP, on 2×2 k-points (100 atoms): 1,990 s on 60 vCPUs (Intel Xeon).", "r²SCAN+rVV10 energy and dipole of the stack in VASP, on 2×2 k-points (100 atoms): 1,324 s on 60 vCPUs (AMD EPYC).", "r²SCAN+rVV10 energy and dipole of the stack's lower sheet in VASP, on 2×2 k-points (36 atoms): 214 s on 60 vCPUs (Intel Xeon).", "r²SCAN+rVV10 energy and dipole of the stack's upper sheet in VASP, on 2×2 k-points (64 atoms): 4,027 s on 60 vCPUs (AMD EPYC)."]}